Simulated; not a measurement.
{"formula": "ThN", "space_group": "Fm-3m", "property": "relaxed structure and ground state", "method": {"name": "r²SCANh", "program": "dft", "in_general": "The crystal is relaxed with density functional theory in a plane-wave PAW code, using r²SCANh, a hybrid of r²SCAN with a tenth of exact exchange, with spin. DFT starts from a learned potential's guess (PET-MAD or PET-OMat) where that lies near the starting structure, and from the starting structure too where the guess goes far. A few collinear magnetic orders are tried wherever a moment survives, and the relaxation keeps the starting symmetry unless such an order lowers it. All this is at 0 K, for perfectly ordered crystals, without zero-point energy, spin–orbit coupling, a Hubbard U or long-range dispersion forces. Here r²SCAN relaxes each crystal first and searches its magnetic orders. r²SCANh then relaxes it again on a coarser k-mesh, and its energy is corrected to the usual mesh by the change that r²SCAN shows between the two. That leaves an error of about 2 meV per atom in an insulator, and up to 20 in a metal. Where both functionals give a crystal no moments and a gap of over 0.15 eV, and r²SCAN shows that the coarser mesh displaces its structure, that is corrected in the same way."}, "notes": ["Thorium has no stable isotope, so this crystal is radioactive.", "r²SCANh began from r²SCAN's result, and ran on a coarser k-mesh. Its energy is corrected to the usual mesh by the change that r²SCAN shows between the two, which in a metal leaves it uncertain by 5 to 20 meV per atom."], "values": {"volume_Å3_per_atom": 17.19, "density_g_per_cm3": 11.89, "formation_energy_eV_per_atom": -1.74, "band_gap_eV": 0.0, "magnetic_order": "none"}, "structure": {"cell": {"a": 5.161}, "sites": [["Th", "4a", 0, 0, 0], ["N", "4b", 0.5, 0.5, 0.5]], "relaxed_in": "r²SCANh", "starting_structure": "a measured one from the Crystallography Open Database", "before_relaxation": {"space_group": "Fm-3m", "cell": {"a": 5.15}, "sites": [["Th", "4a", 0, 0, 0], ["N", "4b", 0.5, 0.5, 0.5]]}}, "measured": ["Measured at an unlisted temperature: a = 5.150 Å (Holleck and Smailos, Journal of Nuclear Materials 91, 237, 1980; COD 1538279). The relaxed volume is 0.6% larger."], "notes_on_the_results": {"notes": ["Relaxed ThN: space group Fm-3m, 2 atoms in the primitive cell, 17.19 Å³ per atom, 11.89 g/cm³", "Neighbours: Th has 6 N at 2.58 Å and 12 Th at 3.65 Å [ThN₆ octahedron]. N has 6 Th at 2.58 Å.", "Formation energy: −1.740 eV per atom, from fcc Th (space group Fm-3m) and N₂ molecules.", "Magnetism: no moments. No lower state with moments came from a search in r²SCAN.", "r²SCAN had relaxed the crystal to 17.27 Å³ per atom.", "Band gap (r²SCANh): none, so it is a metal."]}, "run_times": {"this_calculation": ["r²SCAN single point, 6 runs (2 atoms): from 4 s (18×18×18 k-mesh) to 7 s (12×12×12 k-mesh, light settings) on 4 vCPUs, summing to 34 s.", "r²SCAN relaxation, 2 runs (2 atoms): 5 s (14×14×14 k-mesh, 5 steps) and 16 s (18×18×18 k-mesh, 4 steps) on 4 vCPUs (Intel Xeon).", "r²SCANh relaxation (2 atoms, 11×11×11 k-mesh, 4 steps): 2.6 min on 16 vCPUs (AMD EPYC).", "Together these used 45 vCPU-minutes."]}}